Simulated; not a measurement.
{"formula": "Rb3Ca2H4F3", "space_group": "Immm", "property": "orbital make-up of the electronic states", "method": {"name": "r²SCAN, with Löwdin's projections of the states", "program": "our DFT code", "known_error": "In our tests on 61 crystals, our DFT code and VASP agreed within 0.05 eV on a centre and 1 point on a share nine times in ten, but another choice of orbitals often changes a share by 10 to 60% of itself, and typically moves a centre by 0.1 eV, or by 0.3 for an early metal's d and 0.7 for a metal's p."}, "notes": ["Our DFT code projects the states on free atoms' orbitals, made orthogonal by Löwdin's method, and our own script averages over energy, so counts and shares are approximate.", "A shell's centre is the mean energy of the middle 80% of its filled states, over all its element's atoms, and its marks are the means around their 10% and 90% points. Its count includes its share of the bonds, so a formally empty shell has one too.", "What a shell has below the lowest energy that is counted, as in the 2s bands of N, O and F, is left out, so its count can be short.", "Energies are from the valence-band top, and states are counted down to −12 eV, or −17 for Rb 4p. A shell may have gaps between its marks, so its centre is a mean and needn't be a level. Weight in a distant band can pull a mark far out, and the centre too.", "The shares of the highest filled and the lowest empty state are means over any states that are degenerate with them. Those within 0.3 eV can differ, since a flatter band nearby can outweigh that state.", "The empty d shell of Ca is projected on for the shares, and not for the counts.", "The d shell of Ca is wide enough to take in part of the neighbours' states, so its weight in the filled states can be too high.", "These states are calculated without spin–orbit coupling, which would split Rb 4p.", "The remaining notes are on the crystal's structure and ground state.", "The gap in r²SCAN is typically 20 to 30% too narrow, by our tests."], "caution": "Some of these results are doubtful; see the notes after them.", "values": {"filled_shells": {"Rb 4p": {"electrons_per_atom": 6.0, "centre_eV": -10.06, "lower_mark_eV": -10.2, "upper_mark_eV": -9.9}, "H 1s": {"electrons_per_atom": 1.6, "centre_eV": -0.52, "lower_mark_eV": -1.4, "upper_mark_eV": -0.1}, "F 2p": {"electrons_per_atom": 5.8, "centre_eV": -3.91, "lower_mark_eV": -4.4, "upper_mark_eV": -3.5}}, "shares_within_0.3_eV_of_the_valence_band_top_percent": {"H 1s": 80, "Ca 3d": 9, "F 2p": 1, "the rest": 10}, "shares_within_0.3_eV_of_the_conduction_band_bottom_percent": {"Ca 3d": 43, "H 1s": 3, "F 2p": 2, "the rest": 52}, "shares_of_the_highest_filled_state_percent": {"H 1s": 84, "Ca 3d": 9, "F 2p": 1, "the rest": 6}, "shares_of_the_lowest_empty_state_percent": {"Ca 3d": 43, "F 2p": 3, "H 1s": 2, "the rest": 52}}, "structure": {"cell": {"a": 4.461, "b": 4.462, "c": 23.573}, "sites": [["Rb", "2a", 0, 0, 0], ["Rb", "4i", 0, 0, 0.1848], ["Ca", "4i", 0, 0, 0.4054], ["H", "4i", 0, 0, 0.3076], ["H", "4j", 0.5, 0, 0.4059], ["F", "2c", 0.5, 0.5, 0], ["F", "4j", 0.5, 0, 0.093]], "relaxed_in": "r²SCAN", "starting_structure": "a calculated one from the Alexandria database"}, "ground_state": {"method": "r²SCAN", "program": "our DFT code", "energy_above_hull_meV_per_atom": 1, "magnetic_order": "none"}, "notes_on_the_results": {"notes": ["The highest energy at which Rb 4p holds most of the states is −9.89 eV, and the next band begins 5.15 eV above that.", "The rest of the states lies in shells that aren't named, such as most elements' outer s, or in no orbital, as between the atoms. At the conduction-band bottom it is so large that the named shells are a poor description. Most metals' empty p shells aren't projected on, so their neighbours' counts and shares take in part of that weight."]}, "run_times": {"this_property": ["Our DFT code, r²SCAN single point with density of states, 2 runs (12 atoms, 6×6×6 k-mesh, 13×13×13 k-mesh for the density of states): 12 to 20 s each on 16 vCPUs (AMD EPYC).", "Of these, the runs added for the analysis of the shells (methods run: r²SCAN) used 3.2 vCPU-minutes.", "Of these, the runs added for the analysis of the band edges (methods run: r²SCAN) used 5.3 vCPU-minutes.", "A calculation may also rest on runs that weren't added for it."]}}